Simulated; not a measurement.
{"series": "Knocking SiH off Si₀.₅Ge₀.₅(100)-(2×1), with one H on each dimer atom, from atom 52", "what_changes": "the kick's angle from the normal, at one azimuth", "about": "These values are gathered from the members' own records, and the series may have further members that aren't given here. A pair of members is compared in the methods that have both. The methods disagree on it if two put it in opposite orders, each by more than any stated margin, and it's otherwise too close to tell if one is within that margin. Signs are counted likewise. A percentage is null where the mean size is within the margin. Agreement between methods doesn't show that they're right.", "quantities": [{"quantity": "the least kick that takes it off, in eV", "methods_and_checks": ["Molecular dynamics in r²SCAN in VASP, on few k-points, with each threshold found to within 3%. Where surfaces are compared, each has one site, chosen for its few bonds to the host, and beside a foreign atom if any is. It needn't be the easiest site. A group's atoms all get the same velocity, and the threshold for a recoil of just one of them could be quite different. A sample was searched again in other functionals. Three thresholds in r²SCAN were checked against electron-beam damage. A threshold's largest part is the energy to free an atom, which was checked by 24 elements' cohesive energies, without zero-point or spin–orbit terms. In r²SCAN those are a mean of 0.36 eV (6%) off, and the differences between elements 0.51 eV (25%), of which 94% have the right sign. The three thresholds meet the marks that were set beforehand, and those differences miss theirs, of 20%. Neither check has a surface of this sort, so it's unchecked."], "members": [{"member": "0°", "r²SCAN": 8.15}, {"member": "25°", "r²SCAN": 7.88}, {"member": "50°", "note": "SiH₂ leaves.", "r²SCAN": 8.4}]}, {"quantity": "the frozen removal energy, in eV", "methods_and_checks": ["In VASP, on few k-points. The energy to take the kicked atoms far away with every atom frozen, theirs and the slab's, as single points on the r²SCAN structure. The slab and the free atoms are each neutral, and each the lowest that a few starting spins led to. The other methods start from r²SCAN's electronic states, and only rVV10 has long-range dispersion. Nothing relaxes, so it's more than a desorption energy. It can't be measured."], "members": [{"member": "0°", "r²SCAN": 6.52, "r²SCAN+rVV10": 6.67, "PBEsol": 6.53, "RPBE": 5.66, "HSE06": 6.6}, {"member": "25°", "r²SCAN": 6.52, "r²SCAN+rVV10": 6.67, "PBEsol": 6.53, "RPBE": 5.66, "HSE06": 6.6}, {"member": "50°", "r²SCAN": 6.52, "r²SCAN+rVV10": 6.67, "PBEsol": 6.53, "RPBE": 5.66, "HSE06": 6.6}], "agreement": {"margin": 0.1, "all methods": {"on_each_member's_sign": {"agree": 3, "disagree": 0}, "on_each_pair's_order": {"agree": 0, "disagree": 0, "too_close_to_tell": 3}}, "r²SCAN+rVV10 against r²SCAN": {"on_each_member's_sign": {"agree": 3, "disagree": 0}, "on_each_pair's_order": {"agree": 0, "disagree": 0, "too_close_to_tell": 3}, "mean_difference": 0.15, "mean_absolute_difference_as_percent_of_the_mean_size": 2.3, "mean_absolute_difference_in_changes_between_members_as_percent_of_their_mean_size": null}, "PBEsol against r²SCAN": {"on_each_member's_sign": {"agree": 3, "disagree": 0}, "on_each_pair's_order": {"agree": 0, "disagree": 0, "too_close_to_tell": 3}, "mean_difference": 0.01, "mean_absolute_difference_as_percent_of_the_mean_size": 0.2, "mean_absolute_difference_in_changes_between_members_as_percent_of_their_mean_size": null}, "RPBE against r²SCAN": {"on_each_member's_sign": {"agree": 3, "disagree": 0}, "on_each_pair's_order": {"agree": 0, "disagree": 0, "too_close_to_tell": 3}, "mean_difference": -0.86, "mean_absolute_difference_as_percent_of_the_mean_size": 13.2, "mean_absolute_difference_in_changes_between_members_as_percent_of_their_mean_size": null}, "HSE06 against r²SCAN": {"on_each_member's_sign": {"agree": 3, "disagree": 0}, "on_each_pair's_order": {"agree": 0, "disagree": 0, "too_close_to_tell": 3}, "mean_difference": 0.08, "mean_absolute_difference_as_percent_of_the_mean_size": 1.2, "mean_absolute_difference_in_changes_between_members_as_percent_of_their_mean_size": null}}}]}